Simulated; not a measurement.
{"series": "Capture at the levels of Ga_As–Sn_Ga in zinc-blende GaAs", "what_changes": "the charge", "about": "These values are gathered from the members' own records, and the series may have further members that aren't given here. A pair of members is compared in the methods that have both. The methods disagree on it if two put it in opposite orders, each by more than any stated margin, and it's otherwise too close to tell if one is within that margin. Signs are counted likewise. A percentage is null where the mean size is within the margin. Agreement between methods doesn't show that they're right.", "quantities": [{"quantity": "the level above the valence band, in eV", "methods_and_checks": ["DFT, in supercells of 120 to 224 sites, with the screened hybrid HSE06, r²SCAN with 1/ε∞ of exact exchange (DD-r²SCAN), the middle-range hybrid HISS and plain r²SCAN. Each has its own band edges and its own curves, along the line between the two charges' minima. A small v is a vacancy. HSE06's levels passed their lab check, missing 55 measured ones, mostly in Si, Ge and GaN, by 0.13 eV on average (10% of the gap), while HISS's and r²SCAN's failed it. HSE06's differences within a host missed by 0.14 eV, nearly their own mean size, its only three in oxides were about 0.4 eV too shallow, and no gate oxide or silicon nitride was checked."], "members": [{"member": "(+1/0)", "note": "Its own record has further notes. The search for starts, in HSE06 or r²SCAN, met a state well under its own lowest Ga_As–Sn_Ga(+1), at this charge or another, in which the host had rearranged further or another defect had formed. That state wasn't taken as a start. The search for starts, in HSE06 or r²SCAN, met a state well under its own lowest Ga_As–Sn_Ga(0), at this charge or another, in which the host had rearranged further or another defect had formed. That state wasn't taken as a start.", "HISS": 0.27, "r²SCAN": 0.06}, {"member": "(0/-1)", "note": "Its own record has further notes. The search for starts, in HSE06 or r²SCAN, met a state well under its own lowest Ga_As–Sn_Ga(0), at this charge or another, in which the host had rearranged further or another defect had formed. That state wasn't taken as a start. The search for starts, in HSE06 or r²SCAN, met a state well under its own lowest Ga_As–Sn_Ga(-1), at this charge or another, in which the host had rearranged further or another defect had formed. That state wasn't taken as a start.", "HSE06": 0.44, "DD-r²SCAN": 0.44, "HISS": 0.55}]}, {"quantity": "the mean of the two charges' relaxation energies, in eV", "methods_and_checks": ["DFT, in supercells of 120 to 224 sites, with the screened hybrid HSE06, r²SCAN with 1/ε∞ of exact exchange (DD-r²SCAN), the middle-range hybrid HISS and plain r²SCAN. Each has its own band edges and its own curves, along the line between the two charges' minima. A small v is a vacancy. These missed their lab check: 20 in HSE06, mostly in GaN, were too large by 0.17 eV on average (53% of their mean), as an offset and not a factor, though changes within a host were good to 28%."], "members": [{"member": "(+1/0)", "note": "Its own record has further notes. HSE06's, DD-r²SCAN's and r²SCAN's rest on an extended curve."}, {"member": "(0/-1)", "note": "Its own record has further notes."}]}, {"quantity": "the classical barrier to capturing an electron, in eV, where the level is in the gap and the curves give one under 2.5", "methods_and_checks": ["DFT, in supercells of 120 to 224 sites, with the screened hybrid HSE06, r²SCAN with 1/ε∞ of exact exchange (DD-r²SCAN), the middle-range hybrid HISS and plain r²SCAN. Each has its own band edges and its own curves, along the line between the two charges' minima. A small v is a vacancy. These missed their lab check: half of 16 in HSE06 were 0.12 to 2.3 eV where the measured activation energy is under 0.09, so a high one doesn't show that the real capture is slow."], "members": [{"member": "(+1/0)", "note": "Its own record has further notes. HSE06's, DD-r²SCAN's, HISS's and r²SCAN's rest on an extended curve."}, {"member": "(0/-1)", "note": "Its own record has further notes."}]}, {"quantity": "the classical barrier to capturing a hole, in eV, where the level is in the gap and the curves give one under 2.5", "methods_and_checks": ["DFT, in supercells of 120 to 224 sites, with the screened hybrid HSE06, r²SCAN with 1/ε∞ of exact exchange (DD-r²SCAN), the middle-range hybrid HISS and plain r²SCAN. Each has its own band edges and its own curves, along the line between the two charges' minima. A small v is a vacancy. These missed their lab check: half of 16 in HSE06 were 0.12 to 2.3 eV where the measured activation energy is under 0.09, so a high one doesn't show that the real capture is slow."], "members": [{"member": "(+1/0)", "note": "Its own record has further notes. HSE06's, DD-r²SCAN's, HISS's and r²SCAN's rest on an extended curve.", "HSE06": 0.0, "DD-r²SCAN": 0.01, "HISS": 0.01, "r²SCAN": 0.0}, {"member": "(0/-1)", "note": "Its own record has further notes. HSE06's, DD-r²SCAN's, HISS's and r²SCAN's rest on an extended curve."}]}]}